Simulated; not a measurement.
{"formula": "PbMoO4", "space_group": "I4_1/a", "property": "relaxed structure and ground state", "method": {"name": "HSEsol", "program": "dft", "in_general": "The crystal is relaxed with density functional theory in a plane-wave PAW code, using HSEsol, a hybrid of PBEsol with a quarter of exact exchange at short range, with spin. DFT starts from a learned potential's guess (PET-MAD or PET-OMat) where that lies near the starting structure, and from the starting structure too where the guess goes far. A few collinear magnetic orders are tried wherever a moment survives, and the relaxation keeps the starting symmetry unless such an order lowers it. All this is at 0 K, for perfectly ordered crystals, without zero-point energy, spin–orbit coupling, a Hubbard U or long-range dispersion forces. Here r²SCAN relaxes each crystal first and searches its magnetic orders. HSEsol then relaxes it again on a coarser k-mesh, and its energy is corrected to the usual mesh by the change that r²SCAN shows between the two. In HSE06, where we tested it, that leaves an error of about 2 meV per atom in an insulator, and up to 20 in a metal. Where both functionals give a crystal no moments and a gap of over 0.15 eV, and r²SCAN shows that the coarser mesh displaces its structure, that is corrected in the same way.", "caveats": ["Spin–orbit coupling, which is left out, may narrow this gap. In our tests on 186 insulators with lead, pooled over methods from PBE and r²SCAN to hybrids and G₀W₀, it took 0.3 eV off the gap in the median, and up to 1.4.", "HSEsol keeps HSE06's screening length, which HSE06's authors chose partly by its agreement with 13 solids' measured band gaps, and this crystal may have been among them."]}, "values": {"volume_Å3_per_atom": 14.55, "density_g_per_cm3": 6.98, "formation_energy_eV_per_atom": -1.799, "band_gap_eV": 3.73, "least_direct_gap_eV": 3.89, "magnetic_order": "none"}, "structure": {"origin_choice": 2, "cell": {"a": 5.409, "c": 11.934}, "sites": [["Pb", "4a", 0, 0.25, 0.125], ["Mo", "4b", 0, 0.25, 0.625], ["O", "16f", 0.1389, 0.0174, 0.7063]], "relaxed_in": "HSEsol", "starting_structure": "a measured one from the Crystallography Open Database", "before_relaxation": {"space_group": "I4_1/a", "origin_choice": 2, "cell": {"a": 5.431, "c": 12.106}, "sites": [["Pb", "4a", 0, 0.25, 0.125], ["Mo", "4b", 0, 0.25, 0.625], ["O", "16f", 0.1366, 0.0148, 0.7061]]}}, "measured": ["Measured at an unlisted temperature: a = 5.431 Å and c = 12.106 Å (Leciejewicz, Zeitschrift für Kristallographie 121, 158, 1965; COD 9008105). The relaxed volume is 2.2% smaller. In the measured cell, the relaxed fractional coordinates put every atom within 0.02 Å of its measured place."], "notes_on_the_results": {"notes": ["Relaxed PbMoO₄: space group I4_1/a, 12 atoms in the primitive cell, 14.55 Å³ per atom, 6.98 g/cm³", "Neighbours: Pb has 8 O (4 at 2.59 and 4 at 2.62 Å) [PbO₈ triangular dodecahedron]. Mo has 4 O at 1.76 Å [MoO₄ tetrahedron]. O has 1 Mo at 1.76 Å and 2 Pb at 2.59 and 2.62 Å. The shortest Pb–Mo distance is 3.83 Å.", "Formation energy: −1.799 eV per atom, from fcc Pb (space group Fm-3m), bcc Mo (space group Im-3m) and O₂ molecules.", "Magnetism: no moments.", "r²SCAN had relaxed the crystal to 14.96 Å³ per atom.", "Band gap (HSEsol): 3.73 eV, indirect, from a point near k = (0.34, 0.4, 0) to a point near k = (0.47, 0.03, 0.08). The least direct gap is 3.89 eV, at a point near k = (0.47, 0.01, 0). Spin–orbit coupling, which is left out, may narrow this gap. In our tests on 186 insulators with lead, pooled over methods from PBE and r²SCAN to hybrids and G₀W₀, it took 0.3 eV off the gap in the median, and up to 1.4. On this structure r²SCAN's gap is 3.02 eV, and its least direct gap is 3.18 eV. Here k is in the reciprocal axes of the conventional cell."]}, "run_times": {"this_calculation": ["r²SCAN single point, 3 runs (12 atoms): from 6 s (16 k-points) to 16 s (75 k-points, spin-polarised) on 4 vCPUs (Intel Xeon), summing to 30 s.", "r²SCAN relaxation (12 atoms, 75 k-points, 6 steps): 25 s on 4 vCPUs (Intel Xeon).", "r²SCAN relaxation (12 atoms, 200 k-points, 2 steps): 3 s on one H100 GPU.", "HSEsol relaxation (12 atoms, 16 k-points, 6 steps): 61 s on 16 vCPUs (Intel Xeon).", "r²SCAN single point with band energies, 2 runs (12 atoms, 75 k-points): 15 s (bands at 47 k-points) and 22 s (bands at 51 k-points) on 4 vCPUs (Intel Xeon).", "HSEsol single point with band energies (12 atoms, 32 k-points, bands at 3 k-points): 24 s on 16 vCPUs (Intel Xeon).", "Together these used 29 vCPU-minutes and 3 s of an H100."]}}